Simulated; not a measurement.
{"subject": "Diffusion of one Mo adatom on TiN(111), with a full layer of O in the places of the next N, and H on one O in three", "series": ["Adatoms on TiN(111), with a full layer of O in the places of the next N, and H on one O in three, in which the adatom changes"], "substrate": "The cell has Ti₄₈H₄N₃₆O₂₄ and one adatom, in 10.35 × 10.35 Å at 120°, and is 25.8 Å high. The slab was cut from the bulk crystal, with 7 atomic layers, of which 4 are Ti. The lowest 3 are held at the bulk's places. A held layer of O covers its back. Its lattice constants are r²SCAN+rVV10's. The full, ordered layer is an idealised ending. The clean slab was relaxed in each semilocal method, also from one random shake, which found nothing lower by over 0.02 eV.", "method": {"r²SCAN+rVV10": "Plane-wave PAW in the DFT code, with a cutoff of 570 eV (the middle of a smooth one), 3 × 3 k-points centred on Γ, Gaussian smearing of 0.15 eV extrapolated to zero, and a dipole correction. Spin is collinear, with a free moment. Each site and saddle is converged to 0.03 eV/Å on DFT's own forces, and each saddle's DFT curvature along its path is negative or nearly zero, unless a doubt says otherwise. Forces had an SCF tolerance of 1e-6 eV an atom, which is looser than the default. Each energy had the default, and the program's search for lower electronic states.", "rev-vdW-DF2": "Converged in the same way in the same cell, with a cutoff of 510 eV. Its points began at r²SCAN+rVV10's, and it had no search of its own for other sites or paths.", "RPBE": "Converged in the same way in the same cell, with a cutoff of 510 eV. Its points began at r²SCAN+rVV10's, and it had no search of its own for other sites or paths.", "search": "The learned potential PET-MAD-S v1.6.0, corrected to this case's 336 r²SCAN+rVV10 points, proposed the structures. From 10 unlike places it found 21 sites and traced 134 paths between sites. Exchange with the surface's atoms isn't covered. Every energy here is DFT's, but which sites a saddle joins, and the stability of each point in other directions, rest on that corrected potential. Two uncorrected potentials also relaxed starts on and between the surface's caps, and gave no new low site.", "left_out": "The energies have no zero-point or thermal part, and no spin–orbit coupling. The cell is neutral, and the surface has no defects but those named."}, "known_errors": ["Against 87 measured barriers on flat faces, mostly of metals, r²SCAN+rVV10's median error is 26% (0.08 eV), more often too high than too low, which misses our mark of 20%. Between cases that share an adatom or a substrate and differ by over 0.1 eV, it has the right order in 169 of 186 pairs, with a mean error of 47% of the mean difference. The measurements have errors too, and those of different laboratories sometimes differ severalfold. Only 9 of them aren't on metals (Ge(001), Si(001), TiO2(110), graphene), and there the median error is 31% (0.09 eV), or 26% in PBEsol.", "Against 26 measured adsorption energies of metal atoms, nearly all on metals, r²SCAN+rVV10's median error is 26% (0.53 eV; always guessing the measured median gives 15%), and it binds too strongly in 21. That misses our mark of 10%.", "A harder search from other starts, begun on another potential, was made for 19 random cases of this sort (4 slower ones, on the less symmetric faces above all, had not ended, and may do worse). It changed 1 of 18 barriers by over 0.03 eV (+0.12 eV), and 3 more had a value in only one of the searches. Rearranged structures are only met by chance, and it met one over 0.1 eV below the usual search's lowest in 4 of those cases. In one its lowest site was 0.1 eV (3%) lower.", "Thicker or wider slabs of this sort weren't tried with an adatom."], "meanings": "An adsorption energy is from the clean slab and the free atom, and is negative where the atom binds. A barrier for hopping is the highest saddle on the lowest route that was found from the adatom's lowest site to a copy of it, less that site's energy. A structure counts as rearranged, and not as a site, if an atom of the slab has left its place, or if the adatom lies over 2 Å below where it would touch the slab from above (by covalent radii). Hydrogen isn't counted in that height, and at a site the hydrogens may have turned, and one may have left its atom, by up to 4.2 Å.", "doubts": ["Some of these results are doubtful; see the notes after them."], "energies_eV": {"adsorption energy": {"r²SCAN+rVV10": -3.03, "rev-vdW-DF2": -3.915, "RPBE": -2.66}, "adsorption energy in the rearranged structure": {"r²SCAN+rVV10": -3.902}}, "not_found": ["r²SCAN+rVV10 has no barrier for hopping in the easiest direction, as its search ended with no route whose site and highest saddle it had both matched to converged ones."], "agreement_between_methods": ["The adsorption energy spans 1.255 eV among these 3 methods, or 39% of their mean size.", "They agree on the sign of each energy that more than one of them gives."], "sites_and_saddles_in_r²SCAN+rVV10": {"lowest site": {"nearest_neighbours_A": "1 H at 1.76, 2 O at 2.00, 1 O at 2.12, 1 Ti at 2.45, 2 Ti at 2.62", "height_over_the_clean_slab's_outermost_atom_A": -0.1, "most_displaced_atom_of_the_slab_but_any_H_that_keeps_its_bond": "H, by 3.39 Å, with its neighbours 1 Mo at 1.76 Å", "adatom's_Bader_charge_e": 1.18, "adatom's_Hirshfeld_moment_muB": 0.0, "change_in_the_work_function_eV": 0.21, "atoms_around_the_adatom_A": "Mo 0.00 0.00 0.00; H -0.70 -1.21 1.06; O -1.81 0.15 -0.84; O 1.03 -1.49 -0.84; O 0.96 1.67 -0.88; Ti -0.76 -1.31 -1.93; Ti 1.77 0.10 -1.93; Ti -0.80 1.58 -1.93; H -1.59 -2.76 0.07; N 0.06 0.11 -3.21; O -1.67 -2.90 -0.88; O 3.49 0.10 -0.98; O -1.66 3.08 -0.98; Ti 1.73 -2.91 -2.01; Ti -3.38 0.05 -2.01; Ti 1.79 3.11 -1.92"}, "rearranged structure": {"energy_over_the_lowest_site_eV": -0.873, "nearest_neighbours_A": "1 H at 1.72, 1 H at 1.93, 1 H at 1.97, 1 O at 2.02, 1 O at 2.05, 1 O at 2.15, 1 Ti at 2.50, 1 Ti at 2.58, 1 Ti at 2.70", "height_over_the_clean_slab's_outermost_atom_A": -0.04, "most_displaced_atom_of_the_slab_but_any_H_that_keeps_its_bond": "H, by 5.33 Å, with its neighbours 1 H at 0.80, 1 Mo at 1.93 Å", "adatom's_Bader_charge_e": 1.18, "adatom's_Hirshfeld_moment_muB": 0.0, "change_in_the_work_function_eV": 0.76, "atoms_around_the_adatom_A": "Mo 0.00 0.00 0.00; H -0.69 -1.18 1.05; H -1.03 0.90 1.37; H -0.80 1.54 0.94; O -1.80 0.05 -0.93; O 1.03 -1.51 -0.94; O 1.04 1.61 -0.97; Ti -0.76 -1.42 -1.91; Ti -0.77 1.51 -1.95; Ti 1.79 0.05 -2.01; N 0.07 0.04 -3.25; O -1.66 -2.97 -1.08; O -1.64 3.03 -1.06; O 3.53 0.05 -1.07; Ti -3.36 0.00 -2.08; Ti 1.82 -2.96 -2.01; Ti 1.82 3.06 -2.01"}}, "clean_surface": {"work_function_eV": {"r²SCAN+rVV10": 3.55, "rev-vdW-DF2": 3.85, "RPBE": 3.57}, "top_layer's_d_band_centre_from_the_Fermi_level_eV": {"r²SCAN+rVV10": {"Ti": 0.75}}}, "free_atom": {"moment_muB": {"r²SCAN+rVV10": 6.0, "rev-vdW-DF2": 6.0, "RPBE": 6.0}}, "notes_on_the_results": {"doubts": ["The search met a structure in which the atom has gone beneath the surface, or displaced or reacted with its atoms, and which is 0.87 eV lower in r²SCAN+rVV10. So any barriers are those of a metastable adatom, and the barrier to that structure, which wasn't calculated, may be lower.", "At the lowest site one O–H bond has gone from 0.96 to 3.85 Å, with that H 1.76 Å from the adatom. So the adsorption energy includes a partial or whole reaction with the surface, and a hop may break and remake such bonds."]}, "run_times": ["r²SCAN+rVV10 relaxation of a clean slab (112 atoms): 1,035 s on 16 vCPUs (Intel Xeon).", "search for sites and paths on the learned potential PET-MAD-S v1.6.0 (113 atoms): 6,417 s on 8 vCPUs (AMD EPYC).", "r²SCAN+rVV10 single points that steer the search in the DFT code, 66 runs (113 atoms): 147 to 1,378 s each on 16 vCPUs (AMD EPYC, AMD EPYC 9755, Intel Xeon, Intel Xeon 6975P-C, Intel Xeon Platinum 8488C).", "search for sites and paths on the learned potential PET-MAD-S v1.6.0, corrected to the DFT points so far, 18 runs (113 atoms): 2,956 to 18,164 s each on 16 vCPUs (AMD EPYC, Intel Xeon).", "r²SCAN+rVV10 points that settle a minimum, and its search for lower states, in the DFT code, 4 runs (113 atoms): 1,001 to 2,009 s each on 16 vCPUs (AMD EPYC, Intel Xeon).", "r²SCAN+rVV10 points that settle a saddle, and its search for lower states, in the DFT code, 23 runs (113 atoms): 542 to 5,898 s each on 16 vCPUs (AMD EPYC, AMD EPYC 9755, Intel Xeon, Intel Xeon 6975P-C).", "search for sites between the caps, on the learned potential PET-MAD-S v1.6.0 (113 atoms): 107 s on 16 vCPUs (AMD EPYC).", "search for sites between the caps, on the learned potential PET-OMAD-S v1.0.0 (113 atoms): 79 s on 16 vCPUs (Intel Xeon).", "r²SCAN+rVV10 single points that steer the search in the DFT code, 3 runs (113 atoms): 14 to 28 s each on one H100.", "r²SCAN+rVV10 points that settle a saddle, and its search for lower states, in the DFT code, 5 runs (113 atoms): 80 to 157 s each on one H100.", "r²SCAN+rVV10 single point of a clean slab, with the search for lower states, in the DFT code (112 atoms): 778 s on 16 vCPUs (AMD EPYC).", "r²SCAN+rVV10 states of a free atom in the DFT code (1 atoms): 34 s on 8 vCPUs (AMD EPYC).", "r²SCAN+rVV10 points that settle a minimum, and its search for lower states, in the DFT code (113 atoms): 158 s on one H100.", "rev-vdW-DF2 relaxation of a clean slab, 2 runs (112 atoms): 41 to 422 s each on 16 vCPUs (AMD EPYC).", "rev-vdW-DF2 points that settle a minimum, and its search for lower states, in the DFT code, 2 runs (113 atoms): 58 to 106 s each on one H100.", "RPBE relaxation of a clean slab, 2 runs (112 atoms): 40 to 530 s each on 16 vCPUs (AMD EPYC).", "RPBE points that settle a minimum, and its search for lower states, in the DFT code, 2 runs (113 atoms): 40 to 123 s each on one H100.", "rev-vdW-DF2 single point of a clean slab, with the search for lower states, in the DFT code (112 atoms): 1,004 s on 16 vCPUs (Intel Xeon).", "rev-vdW-DF2 states of a free atom in the DFT code (1 atoms): 24 s on 8 vCPUs (AMD EPYC).", "RPBE single point of a clean slab, with the search for lower states, in the DFT code (112 atoms): 351 s on 16 vCPUs (Intel Xeon).", "RPBE states of a free atom in the DFT code (1 atoms): 12 s on 8 vCPUs (AMD EPYC)."]}